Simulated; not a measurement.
{"formula": "Sr4MnTiO8", "space_group": "Cmmm", "property": "Bader charges", "method": {"name": "r²SCAN+U (U = 1.7 eV on Mn and 1.4 eV on Ti), with Bader's analysis of the density", "program": "our DFT code", "known_error": "In our tests on over 100 crystals, our DFT code's and VASP's mean charges of an element differed by 0.01 e in the median, and by about 0.3 e at most, in perchlorates, where our DFT code's match a calculation with all the electrons."}, "notes": ["Sites are numbered by element in the order of the structure's list, and are given only where an element's atoms differ by 0.05 e or more.", "A Bader charge is not an oxidation state: in a salt it's usually smaller, and in an alloy it also counts how the atoms share the space.", "Our own script averages the atoms' charges, and gives any maximum of the density on a bond between two like atoms of a non-metal or metalloid to those atoms.", "The remaining notes are on the crystal's structure and ground state.", "In our tests on oxides, the gap in r²SCAN with a U missed measured ones by 0.5 eV on average, and was about as often too wide as too narrow.", "r²SCAN+U can choose the wrong magnetic order, or give one to a crystal that really has none."], "values": {"mean_charges_e": {"Sr": 1.59, "Mn": 2.0, "Ti": 2.34, "O": -1.34}, "charges_of_unlike_sites_e": {"O1": -1.35, "O2": -1.42, "O3": -1.29}, "mean_basin_volumes_Å3": {"Sr": 16.1, "Mn": 6.5, "Ti": 6.6, "O": 13.4}}, "structure": {"cell": {"a": 5.424, "b": 12.557, "c": 5.423}, "sites": [["Sr", "4i", 0, 0.3544, 0], ["Sr", "4j", 0, 0.1445, 0.5], ["Mn", "2a", 0, 0, 0], ["Ti", "2c", 0.5, 0, 0.5], ["O", "4i", 0, 0.1553, 0], ["O", "4j", 0, 0.342, 0.5], ["O", "8o", 0.2466, 0, 0.2461]], "relaxed_in": "r²SCAN+U (U = 1.7 eV on Mn and 1.4 eV on Ti)", "starting_structure": "a calculated one, made by putting other elements into a structure from the Materials Project or the Crystallography Open Database and relaxing it with the learned potential PET-OMat"}, "ground_state": {"method": "r²SCAN+U", "program": "our DFT code", "energy_above_hull_meV_per_atom": 0, "magnetic_order": "antiferromagnetic"}, "run_times": {"this_property": ["Our DFT code, r²SCAN+U single point with Bader charges (28 atoms, 128 k-points, spin-polarised): 40 s on 16 vCPUs (AMD EPYC)."]}}